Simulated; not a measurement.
{"formula": "Rb2Sr2(CO3)3", "space_group": "I2_13", "property": "lattice thermal conductivity", "of": {"temperature_K": 300}, "method": {"name": "the phonons' Boltzmann equation with three-phonon, four-phonon and isotope scattering, and wave-like tunnelling between branches, on forces from r²SCAN", "program": "The DFT code, phono3py 4.13 and FourPhonon 1.3, with our own scripts for the force constants", "known_error": "In our tests near 300 K, some in PBEsol, crystals that were too anharmonic for this method or had imaginary modes came out at 0.3 to 4 times the measured value."}, "notes": ["The crystal is taken as perfectly ordered, and any mixing of its elements on one kind of site, as in a solid solution, would usually lower the conductivity, and greatly if their masses differ widely.", "An element's sites are numbered in the order in which the structure lists them.", "Wavevectors q are in the reciprocal axes of the conventional cell.", "The remaining notes are on the crystal's structure and ground state.", "The gap in r²SCAN is typically 20 to 30% too narrow, by our tests."], "caution": "Some of these results are doubtful; see the notes after them.", "values": {"conductivity_W_per_m_K": null}, "structure": {"cell": {"a": 9.836}, "sites": [["Rb", "8a", 0.3106, 0.3106, 0.3106], ["Sr", "8a", 0.0404, 0.0404, 0.0404], ["C", "12b", 0.3413, 0, 0.25], ["O", "12b", 0.4732, 0, 0.25], ["O", "24c", 0.0193, 0.362, 0.2772]], "relaxed_in": "r²SCAN", "starting_structure": "a calculated one from the Materials Project"}, "ground_state": {"method": "r²SCAN", "program": "dft", "energy_above_hull_meV_per_atom": 1, "magnetic_order": "none"}, "notes_on_the_results": {"notes": ["The conductivity isn't settled, since the calculation gives its phonons a mean width of 15.9% of their frequencies, counting none as over 100%, which is too wide for the method, whose limit is 8%. That width may be the method's error, since the crystal has stiff bonds, with phonons up to 1517 cm⁻¹, and where such bonds swing, as in a molecular ion, this method can overstate four-phonon scattering. Without four-phonon scattering, whose calculated rates are unsure once they are so high, the mean width would be 5.0%. The fitted force constants give no imaginary phonon.", "The solution itself came to 0.66 W/(m K), as a mean over directions. That and the figures below may be far off, and count as no values. In our tests, crystals that were too anharmonic mostly came out at 0.4 to 0.9 times their measured conductivities, but CuI at 4 times. The force constants were fitted to the forces in 46 randomly displaced supercells, with Born charges found by perturbation theory with r²SCAN.", "The heat capacity is 1.90 MJ/(m³ K). In displacements as large as classical thermal motion's, the cubic forces are 14% of the harmonic ones. The strongest bonds set that figure, which says little of a loosely held atom. Over all the modes, most of which carry little heat, the phonons' widths are on average 15.9% of their frequencies, and would be 5.0% without four-phonon scattering. Four-phonon collisions make 39% of the scattering of those that carry the heat.", "Half of the heat is carried by phonons below 38 cm⁻¹, and nine tenths below 103, in a spectrum that reaches 1517 and whose widest gap runs from 272 to 698. Half is carried by free paths of over 3.6 nm, in modes that hold 0.51% of the heat capacity. Half is carried by phonons that are faster than 2.0 km/s, and half by those that live longer than 1.6 ps. These medians follow whichever modes still carry the heat, so more scattering can raise them.", "By frequency, in steps of 25 cm⁻¹ from zero, the shares of the heat are 16, 59, 9, 5, 1, 1, 1, 2 and 1%, with 4% above 225. By branch, counted from the lowest at each wavevector, the first 6 carry 27, 37, 13, 1, 0 and 2%, and the other 90 together 20%.", "These are the 8 modes with the largest shares of the heat on this mesh of 125 wavevectors, each with its number of equivalent wavevectors, its frequency, speed and lifetime, and their joint share: branch 2 at q = (1/5, 1/5, 0), ×12, 27 cm⁻¹, 2.6 km/s, 3.9 ps, 21.9%; branch 1 at q = (1/5, 1/5, 0), ×12, 19 cm⁻¹, 2.0 km/s, 5.2 ps, 16.3%; branch 3 at q = (1/5, 1/5, 0), ×12, 41 cm⁻¹, 3.5 km/s, 1.1 ps, 11.0%; branch 2 at q = (2/5, 1/5, 1/5), ×24, 40 cm⁻¹, 2.1 km/s, 1.7 ps, 8.8%; branch 1 at q = (2/5, 1/5, 1/5), ×24, 36 cm⁻¹, 1.9 km/s, 1.3 ps, 5.8%; branch 2 at q = (2/5, 0, 0), ×6, 27 cm⁻¹, 1.9 km/s, 2.4 ps, 2.8%; branch 6 at q = (2/5, 0, 0), ×6, 61 cm⁻¹, 3.4 km/s, 0.48 ps, 1.8%; branch 1 at q = (2/5, 0, 0), ×6, 25 cm⁻¹, 1.6 km/s, 1.6 ps, 1.4%. The modes nearest Γ also stand for the longer waves that the mesh misses, so their shares, and those of the lowest frequencies, depend on the mesh. The four-phonon rates are sampled at random, so the lifetime and share of a mode that is scattered mostly that way can be far off.", "It would be 24% higher without four-phonon scattering, 1% higher with one isotope of each element, and the same by relaxation times, which treat every collision as resisting the flow. Tunnelling between modes gives 72% of it, or 0.48 W/(m K), which is left out of the shares of the heat above. Our own correction for the longest sound waves, which phono3py's mesh samples poorly, gives 7% of the conductivity. In grains of 100 nm, whose walls scatter every phonon, it is 0.65 W/(m K), or 98% as much. That includes 0.48 W/(m K) of tunnelling, which was calculated again with the walls' scattering added to the modes' widths. Of the heat in those grains, tunnelling aside, half is carried below 40 cm⁻¹ and nine tenths below 112, and the lowest three branches carry 75%. Tunnelling isn't calculated again for the mean values without four-phonon scattering and with one isotope of each element, but is held at 0.48 W/(m K).", "By the fitted force constants, the lowest optical mode at Γ is 48 cm⁻¹, with 71% of its kinetic energy on Rb and 25% on O (18% on O2); and the lowest mode of the waves that double the cell, at H, is 37 cm⁻¹, with 69% of its kinetic energy on Rb and 23% on O (18% on O2). Under 40 cm⁻¹ the fit can be off by tens of cm⁻¹, and can hide a weak instability. A mode can be low because its atoms are heavy, so these shares needn't show which atom is held most loosely.", "At 300 K its phonons are strongly damped. Heat then also shifts their frequencies, which is left out, and can change the value by a third or more. The widths and the four-phonon share may be too high, and the conductivity too low, since the crystal has stiff bonds, with phonons up to 1517 cm⁻¹, and where such bonds swing, as in a molecular ion, this method can overstate four-phonon scattering.", "A separate calculation of its harmonic spectrum, by frozen waves, found no imaginary mode at its own wavevectors."]}, "run_times": {"this_property": ["Drawing of randomly displaced supercells: 3 s on 4 vCPUs (AMD EPYC).", "r²SCAN single point, 50 runs: from 8 s (96 atoms, 2 k-points) to 31 s (160 atoms, 4 k-points) on 16 vCPUs (AMD EPYC), summing to 15 min.", "r²SCAN DFPT permittivity and Born charges with their ground state (32 atoms, 3×3×3 k-mesh, further k-points of its own for the field's response): 26 s on 16 vCPUs (AMD EPYC).", "phono3py and FourPhonon, phonon Boltzmann transport with three-phonon scattering and randomly sampled four-phonon processes, after a fit of force constants to given forces (32 atoms, 125 three-phonon q-points): 1.8 min on 16 vCPUs (Intel Xeon).", "Together these used 4.7 vCPU-hours."]}}